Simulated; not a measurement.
{"formula": "C9H13NO4", "space_group": "P2_1", "property": "effective masses", "method": {"name": "r²SCAN+rVV10 without spin–orbit coupling or phonons, as the bare bands' conductivity masses, averaged over each edge's carriers at 300 K", "program": "The DFT code and BoltzTraP2 26.3.1"}, "notes": ["A carrier's mass is the harmonic mean over directions.", "The distance to the next band is the least at one k-point, among the states within 0.1 eV of the edge.", "A density-of-states mass gives the effective density of states at 300 K, and can lie under the conductivity mass where a band isn't parabolic.", "Values are capped at 50 mₑ. A heavier mass is only rough, and the interpolation's noise can make it far too light.", "Coordinates of k are in the reciprocal axes of the conventional cell.", "The remaining notes are on the crystal's structure and ground state.", "In a crystal of molecules, the gap in r²SCAN+rVV10 was typically 35 to 45% narrower than by G₀W₀ in our tests."], "values": {"electron_mass_mₑ": 6.8, "electron_masses_by_direction_mₑ": {"along a": 3.7, "along b": 7.3, "normal to the ab plane": 27}, "electron_density_of_states_mass_mₑ": 5.4, "effective_density_of_conduction_states_at_300_K_per_cm3": 3.2e+20, "conduction_bottom_at": "zone-boundary point k = (0, 0, 0.5)", "distance_to_the_next_conduction_band_eV": 0.0, "hole_mass_mₑ": 22, "hole_masses_by_direction_mₑ": {"along b": 14, "along a": 18, "normal to the ab plane": "over 50"}, "hole_density_of_states_mass_mₑ": 12, "effective_density_of_valence_states_at_300_K_per_cm3": 1e+21, "valence_top_at": "zone-boundary point k = (0, 0, 0.5)", "distance_to_the_next_valence_band_eV": 0.0}, "structure": {"cell": {"a": 6.109, "b": 8.072, "c": 10.159, "beta": 105.14}, "sites": [["C", "2a", -0.0005, 0, 0.199], ["C", "2a", 0.0629, 0.7429, 0.6521], ["C", "2a", 0.0528, 0.682, 0.7883], ["C", "2a", 0.1136, 0.9946, 0.0826], ["C", "2a", 0.2317, 0.8381, 0.6361], ["C", "2a", 0.1996, 0.6532, 0.2642], ["C", "2a", 0.2116, 0.1671, 0.0882], ["C", "2a", 0.3025, 0.8231, 0.2614], ["C", "2a", 0.4523, 0.3327, 0.6587], ["H", "2a", -0.0003, 0.9666, -0.0166], ["H", "2a", 0.0198, 0.6537, 0.2101], ["H", "2a", 0.0761, 0.2072, 0.4338], ["H", "2a", 0.1501, 0.4215, 0.8164], ["H", "2a", 0.2097, 0.7116, 0.8654], ["H", "2a", 0.2345, 0.8837, 0.5363], ["H", "2a", 0.2168, 0.6146, 0.3694], ["H", "2a", 0.286, 0.5635, 0.2151], ["H", "2a", 0.3693, 0.873, 0.7232], ["H", "2a", 0.3523, 0.2447, 0.7003], ["H", "2a", 0.3876, 0.458, 0.6629], ["H", "2a", 0.4379, 0.3002, 0.5525], ["H", "2a", 0.4839, 0.8904, 1.0172], ["O", "2a", 0.1337, 0.2673, 0.172], ["O", "2a", 0.1793, 0.9474, 0.3109], ["O", "2a", 0.2808, 0.8684, 0.1191], ["O", "2a", 0.4161, 0.3762, 0.043], ["N", "2a", 0.35, 0.2094, 0.0198]], "relaxed_in": "r²SCAN+rVV10", "starting_structure": "a measured one from the Crystallography Open Database"}, "ground_state": {"method": "r²SCAN+rVV10", "program": "dft", "energy_above_hull_meV_per_atom": 300, "magnetic_order": "none"}, "notes_on_the_results": {"notes": ["Holes, whose edge lies at the zone-boundary point k = (0, 0, 0.5): 13.9 mₑ along b, 17.5 along a and 220 normal to the ab plane, with a harmonic mean of 22.4. Their density-of-states mass, with all bands and valleys, is 11.8 mₑ. At the edge's own wavevector, the next band lies 0.14 eV lower. Among the states within 0.1 eV of the edge, that vertical distance falls to zero.", "The remaining notes are on the crystal's structure and ground state.", "Its volume ends 8% smaller than in the measured structure from which it began. The calculation leaves out thermal and zero-point expansion."], "on_the_method": {"known_error": "We have no test on crystals of molecules or on bands as narrow as its electrons' and holes', whose masses depend strongly on the functional, and whose real carriers often hop as small polarons."}}, "run_times": {"this_property": ["r²SCAN+rVV10 single point with band energies, 4 runs (54 atoms, 24 k-points): from 12 s (bands at 44 k-points) to 61 s (bands at 320 k-points) on 16 vCPUs (AMD EPYC), summing to 2.4 min.", "BoltzTraP2, band interpolation and Boltzmann transport (54 atoms, 4 bands, 200 irreducible k-points): 2 s on 4 vCPUs (Intel Xeon).", "Together these used 38 vCPU-minutes."]}}